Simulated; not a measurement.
{"formula": "ZnP", "space_group": "P-1", "property": "Bader charges", "method": {"name": "r²SCAN, with Bader's analysis of the density", "program": "our DFT code", "known_error": "In our tests on over 100 crystals, our DFT code's and VASP's mean charges of an element differed by 0.01 e in the median, and by about 0.3 e at most, in perchlorates, where our DFT code's match a calculation with all the electrons."}, "notes": ["A Bader charge is not an oxidation state: in a salt it's usually smaller, and in an alloy it also counts how the atoms share the space.", "Our own script averages the atoms' charges, and gives any maximum of the density on a bond between two like atoms of a non-metal or metalloid to those atoms.", "Electrons between the atoms, as in an electride, count as an atom's unless the density has a maximum there."], "caution": "The crystal's structure or ground state is in some doubt; see the notes after the results.", "structure": {"cell": {"a": 4.02, "b": 4.031, "c": 5.526, "alpha": 90.75, "beta": 107.4, "gamma": 119.54}, "sites": [["Zn", "2i", 0.0659, 0.2327, 0.2115], ["P", "2i", 0.449, 0.9145, 0.292]], "relaxed_in": "r²SCAN", "starting_structure": "a calculated one from the Alexandria database"}, "values": {"mean_charges_e": {"Zn": 0.64, "P": -0.64}, "mean_basin_volumes_Å3": {"Zn": 14.3, "P": 22.2}}, "ground_state": {"method": "r²SCAN", "program": "our DFT code", "energy_above_hull_meV_per_atom": 79, "magnetic_order": "none"}, "notes_on_the_results": {"notes": ["The remaining notes are on the crystal's structure and ground state.", "Another structure of this formula, one built by analogy in space group Pbca, lies 37 meV per atom below the crystal.", "The ground state's bands, in r²SCAN, touch or overlap only slightly, and that functional can close a real gap."]}, "run_times": {"this_property": ["Our DFT code, r²SCAN single point with Bader charges (4 atoms, 540 k-points): 21 s on 4 vCPUs (Intel Xeon)."]}}